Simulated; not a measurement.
{"formula": "LaRhPt2", "space_group": "R-3m", "property": "Bader charges", "method": {"name": "r²SCAN, with Bader's analysis of the density", "program": "our DFT code", "known_error": "In our tests on over 100 crystals, our DFT code's and VASP's mean charges of an element differed by 0.01 e in the median, and by about 0.3 e at most, in perchlorates, where our DFT code's match a calculation with all the electrons."}, "notes": ["Sites are numbered by element in the order of the structure's list, and are given only where an element's atoms differ by 0.05 e or more.", "A Bader charge is not an oxidation state: in a salt it's usually smaller, and in an alloy it also counts how the atoms share the space.", "Our own script averages the atoms' charges, and gives any maximum of the density on a bond between two like atoms of a non-metal or metalloid to those atoms.", "Electrons between the atoms, as in an electride, count as an atom's unless the density has a maximum there.", "The values leave out spin–orbit coupling."], "structure": {"cell": {"a": 5.41, "c": 26.794}, "sites": [["La", "3a", 0, 0, 0], ["La", "6c", 0, 0, 0.1403], ["Rh", "3b", 0, 0, 0.5], ["Rh", "6c", 0, 0, 0.3323], ["Pt", "18h", 0.1658, 0.8342, 0.2511]], "relaxed_in": "r²SCAN", "starting_structure": "a calculated one from the Open Quantum Materials Database"}, "values": {"mean_charges_e": {"La": 1.59, "Rh": -0.27, "Pt": -0.66}, "charges_of_unlike_sites_e": {"La1": 1.65, "La2": 1.55, "Rh1": -0.46, "Rh2": -0.17}, "mean_basin_volumes_Å3": {"La": 19.7, "Rh": 16.8, "Pt": 19.5}}, "ground_state": {"method": "r²SCAN", "program": "our DFT code", "energy_above_hull_meV_per_atom": 16, "magnetic_order": "none"}, "run_times": {"this_property": ["Our DFT code, r²SCAN single point with Bader charges (12 atoms, 500 k-points): 44 s on 4 vCPUs (Intel Xeon)."]}}